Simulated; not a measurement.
{"formula": "Mg5ZnO6", "space_group": "C2/m", "property": "point defect", "of": {"defect": "Al on Mg's site", "site": ["Mg", "2a", 0, 0, 0]}, "method": {"name": "HSE06 supercell at one k-point, with the atoms held where r²SCAN left them after a search in PBEsol, and corrected for its size", "program": "VASP 6.6.1, with our DFT code for the band gap and the permittivities, and pydefect 0.10.1 for the correction"}, "notes": ["Charges from +1 to −1 were calculated, in a supercell of 96 atoms whose images lie 10.3 Å apart. There, at one mean-value k-point, away from Γ, VASP relaxed twelve defect structures with PBEsol, and then, with r²SCAN, the best at each charge that the defect held. A relaxation stops, often at its first step in the second functional, once it is predicted to gain under 4 meV more in the first or 8 meV in the second, and that gain is counted. One that runs out of steps may have up to 50 meV left. The size correction (after Kumagai and Oba) uses a static permittivity of 11.3 to 11.4 by axis. Of three sites it is on the one that is lowest at a charge of +1, by 0.03 and 0.08 eV in PBEsol. Its other charges were started only there, and on another site its levels may differ.", "Only the nearest neighbours are listed, so longer bonds may be left out.", "The remaining notes are on the crystal's structure and ground state.", "The gap in r²SCAN is typically 20 to 30% too narrow, by our tests."], "caution": "Some of these results are doubtful; see the notes after them.", "structure": {"cell": {"a": 5.164, "b": 8.94, "c": 5.163, "beta": 109.51}, "sites": [["Mg", "2a", 0, 0, 0], ["Mg", "4g", 0, 0.3346, 0], ["Mg", "4h", 0, 0.1669, 0.5], ["Zn", "2d", 0, 0.5, 0.5], ["O", "4i", 0.2467, 0, 0.7535], ["O", "8j", 0.2472, 0.1687, 0.2479]], "relaxed_in": "r²SCAN", "starting_structure": "a calculated one from the Alexandria database"}, "values": {"host_band_gap_eV": 5.5, "stable_charges": [1, 0], "transition_levels": [{"charges": "+1/0", "above_valence_band_eV": 5.46, "below_conduction_band_eV": 0.04, "kind": "shallow donor"}]}, "ground_state": {"method": "r²SCAN", "program": "our DFT code", "energy_above_hull_meV_per_atom": 15, "magnetic_order": "none"}, "notes_on_the_results": {"notes": ["VASP then ran HSE06 on two of the defect's structures and on the perfect cell, with the atoms held. Those are the states that were stable in r²SCAN or might become so, and the hybrid hasn't tested any other charge. The valence-band top is the perfect cell's highest level, moved by r²SCAN's step from its k-point to the true top, and the gap of 5.5 eV is HSE06's by our DFT code.", "As the Fermi level rises through the gap, the defect's charge goes from +1 to 0. (+1/0) is shallow: no deeper state of its electron was found, and a hydrogen-like model with a calculated band mass of 0.35 free-electron masses binds it by roughly 0.037 eV. No negative state was found to be stable in the gap.", "Counting from the valence-band top, the study from r²SCAN's energies, in the same gap, has (+1/0) shallow, about 0.037 eV from the conduction-band bottom by a hydrogen-like model.", "At a charge of +1, it has 6 O at 1.93 to 1.99 Å, where Mg had 6 O at 2.08 to 2.11 Å.", "In HSE06 some of the charge is in a band at a charge of 0, so that state is left out.", "At a charge of −1 the extra electrons spread widely from each of the search's usual starting structures that settled in PBEsol, whose conduction band lies too low. So four distorted starting structures were relaxed again at a k-point where that band lies 1.03 eV higher. None gave a settled structure with those electrons localised in the gap. A DX centre isn't ruled out.", "These further numbers aren't settled. A state at a charge of 0 isn't counted, since some of the charge is in a band. If it is counted, then by HSE06's own states, at +1 and 0, (+1/0) lies 0.25 eV inside the conduction band. The energy of so spread an electron depends on the cell. At its one k-point, the perfect crystal's lowest empty level lies 0.64 eV above the conduction-band bottom, and the electron gains up to 0.15 eV by exchange with itself.", "A shallow level's depth isn't the hybrid's own, since the model takes its mass and permittivity from the study in r²SCAN. HSE06 often makes so wide a gap too narrow, by a few tenths of an eV or, in the widest, by over 2 eV, so levels may lie further from one edge or both than is given, and one just inside the true gap may be missed."], "on_the_method": {"known_error": "Twenty donors' levels were 0.13 eV from measured ones on average, but the eight deeper than 0.1 eV were 0.3 off and the worst 1.2."}}, "run_times": {"this_property": ["Our DFT code, r²SCAN single point (12 atoms, 84 k-points): 6 s on 4 vCPUs (AMD EPYC).", "Our DFT code, HSE06 single point with band energies (12 atoms, 60 k-points, bands at 2 k-points): 35 s on 16 vCPUs (AMD EPYC).", "Our DFT code, r²SCAN single point with band energies (12 atoms, 192 k-points, bands at 4 k-points): 11 s on 4 vCPUs (AMD EPYC).", "Our DFT code, r²SCAN DFPT Γ-point phonons, permittivity and Born charges with their ground state (12 atoms, 84 k-points, further k-points of its own for the field's response): 22 s on 16 vCPUs (AMD EPYC).", "pydefect, finite-size charge corrections, 15 runs: 2 s each on 4 vCPUs, summing to 30 s.", "Its runs, timed or not, include those on the perfect crystal, and the semilocal search for the defect's structures."]}}